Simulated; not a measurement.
{"formula": "Pb2CuCl6", "space_group": "P2_1/c", "property": "magnetic ground state among collinear orders", "method": {"name": "r²SCAN+rVV10", "program": "dft", "known_error": "On insulators without a U in our tests, it told rightly whether a magnet has a net moment or is an antiferromagnet in 124 of 135, missed measured ordered moments by 0.4 μB on average, and gave an order to 9 of 22 that really have none. Its competing phases and elements may have used any of our builds. Put on one zero, their energies agreed within 0.13 meV per atom in nine of ten, but about one magnetic run in fifty ended in another state."}, "notes": ["The moments are spins alone, and a site's is that within a sphere whose radius is about 0.4 of its atom's shortest bond.", "A label such as Cl1 counts that element's sites, in the structure's order.", "The values with spin–orbit coupling rest on a further run, with no atom moved and the spins started along c. All the others leave it out.", "r²SCAN binds monovalent Cu in halides too weakly against divalent Cu and the metal, by 0.3 to 0.5 eV for each Cu atom in our tests against measurement. So it makes the real CuCl, CuBr and CuI unstable, and halides with less Cu too stable.", "Without a U, the gap in r²SCAN+rVV10 of a compound with moments on an open d shell can be several times too narrow."], "caution": "Some of these results are doubtful; see the notes after them.", "values": {"magnetic_order": "ferromagnetic", "kind_of_order_is_decided_in_this_method": false, "net_moment_μB_per_formula_unit": 1.0, "magnetisation_T": 0.053, "site_moments_μB": {"Cu": 0.58, "Cl1": 0.08, "Cl3": 0.08}, "with_spin_orbit": {"sizes_of_spin_moments_μB": {"Cu": 0.58}, "net_spin_moment_μB_per_formula_unit": 1.0}, "without_it_on_the_same_k_points": {"sizes_of_spin_moments_μB": {"Cu": 0.58}, "net_spin_moment_μB_per_formula_unit": 1.0}, "list_of_orders": [{"order": "parallel spins", "energy_meV_per_magnetic_atom": 0}, {"order": "spins opposed in all of the Cu–Cu pairs at 6.25 Å and none at 6.69 Å", "energy_meV_per_magnetic_atom": 0.1}, {"order": "spins opposed in none of the Cu–Cu pairs at 6.25 Å and half at 6.69 Å", "energy_meV_per_magnetic_atom": 0.3}, {"order": "spins opposed in all of the Cu–Cu pairs at 6.25 Å and half at 6.69 Å", "energy_meV_per_magnetic_atom": 0.3}]}, "structure": {"cell": {"a": 6.25, "b": 7.783, "c": 10.886, "beta": 123.57}, "sites": [["Pb", "4e", 0.2705, 0.1075, 0.7305], ["Cu", "2a", 0, 0, 0], ["Cl", "4e", 0.1372, 0.0234, 0.242], ["Cl", "4e", 0.2215, 0.677, 0.052], ["Cl", "4e", 0.3605, 0.1519, 0.0483]], "relaxed_in": "r²SCAN+rVV10", "starting_structure": "a calculated one from the Alexandria database"}, "ground_state": {"method": "r²SCAN+rVV10", "program": "dft", "energy_above_hull_meV_per_atom": 13}, "notes_on_the_results": {"notes": ["By their coarse meshes of k-points, the list's energies can be several meV off.", "The lowest orders that were compared lie within 1 meV per magnetic atom of each other, so in this method the crystal would order only below about 10 K, if at all, unless other pairs of spins couple more strongly.", "The magnetic order is undecided, since the lowest states are too close to rank with confidence. One of them has opposed spins and no net moment, and the values are for another.", "This is the lowest state found from seven collinear starts. The list's distances and energies, per Cu, are from rougher runs with fewer k-points, on the structure relaxed from parallel spins. With the full k-points, and relaxed only where that promised a gain, the best other state lies 0.1 meV per Cu higher. The gap depends on the order: in r²SCAN+rVV10 and on the same k-points, another state, with opposed spins and no net moment, has a gap that is 0.06 eV wider. The list leaves out further states, from +0.4 up."]}}